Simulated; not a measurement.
{"material": "amorphous Be₀.₉Hf₀.₁O₁.₁ on Si", "family": "amorphous insulators on silicon, germanium and other cubic channels", "design": {"channel": "Si", "host": "Be", "guest": "Hf", "share": 0.1, "nitrogen": 0}, "what": "one periodic stack of amorphous Be₀.₉Hf₀.₁O₁.₁ and Si(001), with two interfaces", "formula": "Be67Hf7O97Si88", "method": "A stack is periodic, with two abrupt interfaces on Si(001), and has no native oxide, interlayer, hydrogen or fixed charge. The insulator has just enough extra anions to take the electrons of the faces' cut bonds. The insulator was melted and quenched between the faces by the learned potential PET-MAD, with every mass set to 25 u, under restraints that keep the channel whole, its back bonds free of anions, the anions apart and the film unpolarised. Then r²SCAN relaxed it for up to about eight steps at one k-point, with the channel's inner planes held, and lined up the two sides by the potentials at their atoms. The insulator's edges are medians over 6 cells of the glass alone, which PET-MAD quenched and r²SCAN relaxed. They are from PBE0 with 1/ε∞ of exact exchange, in one snapshot of PET-MAD's zero-point and 300 K vibrations. The channel's edges are HSE06's at r²SCAN's lattice, with the valence edge raised as spin–orbit coupling raises r²SCAN's. The code is our DFT code, but for the channel's lattice and spin–orbit shift and the glass's ε∞, which are VASP's.", "check_against_measurements": {"summary": "This method failed its check, against internal photoemission from one group on 12 channels and photoemission from seven groups on silicon. Between channels, a change in the insulator's conduction edge over the channel's valence edge was 0.68 eV off (root mean square), where 0.5 was allowed and predicting no change gives 0.70. A change of insulator was 0.69 eV off for electrons, against 0.64, and 0.87 for holes, against 0.92. Without silica, both were about twice as far off as predicting no change. Against internal photoemission, the conduction edges of insulators other than silica lay 0.5 eV too low on silicon, on average, and 0.5 eV too high on germanium. Barriers for holes were 0.7 eV too high on average, and Al₂O₃'s and HfO₂'s on silicon 0.9 to 2.3 eV too high. Nine of the alloy channels weren't compared, SiGe among them. The channel's gap, which the barrier for electrons subtracts, is unchecked, as are the density, the permittivity and the bonds.", "properties": {}}, "caveats": ["The potential feels no long-range field, and it sets where the ions near the interface end up, and so the interface's dipole. Melting eight pairs again in r²SCAN moved their mean barriers by up to 0.7 eV, and the standard errors leave that out.", "A stack has a gap if r²SCAN gives it over 0.3 eV at its one k-point. The others are averaged in, and the mean is unsound if they are the majority.", "By our own rule, a cell is partly crystallised if its cations' strongest Bragg peak is over half a perfect crystal's. Glassy ones have 0.15 to 0.4 of it, and some lie between.", "The hybrid's gaps of these glasses can miss those of real films by about 2 eV either way. Silica's is 9.9 eV against a measured 8.9 (Afanas'ev and Stesmans, 2000)."], "this_stack": {"electron_barrier_ev": 2.435, "hole_barrier_ev": 4.113, "r2scan_gap_at_one_k_point_ev": 1.187}, "mean_of_all_stacks": {"electron_barrier_ev": 2.727, "hole_barrier_ev": 3.819, "percent_with_a_gap": 80.0}, "partly_crystallised": false, "strongest_bragg_peak_of_the_cations": 0.18, "mean_atom_of_the_channel_faces": {"bonds_to_insulator_anions": 2.0, "bonds_to_insulator_cations": 0.0, "bonds_along_the_face": 0.0, "share_with_under_four_bonds": 0.0}, "largest_force_left_ev_angstrom": 0.048, "quench_ps": 14.1, "structure_from_learned_potential": {"lattice_angstrom": [[10.88, 0.0, 0.0], [0.0, 10.88, 0.0], [0.0, 0.0, 29.114]], "sites_fractional": [["Si", 0.979, 0.9854, 0.4705], ["Si", 0.2743, 0.2661, 0.4696], ["Si", 0.0054, 0.5271, 0.4703], ["Si", 0.2231, 0.7211, 0.4646], ["Si", 0.5194, 0.0239, 0.47], ["Si", 0.7354, 0.2261, 0.4694], ["Si", 0.4613, 0.4932, 0.4734], ["Si", 0.7767, 0.7781, 0.4611], ["Si", 0.1178, 0.3725, 0.4272], ["Si", 0.3789, 0.1284, 0.4211], ["Si", 0.1229, 0.878, 0.4233], ["Si", 0.3642, 0.6173, 0.4182], ["Si", 0.6243, 0.385, 0.4292], ["Si", 0.8721, 0.1208, 0.4205], ["Si", 0.6217, 0.8804, 0.421], ["Si", 0.8811, 0.6321, 0.417], ["Si", 0.9991, 0.2495, 0.3762], ["Si", 0.2509, 0.001, 0.3757], ["Si", 0.0064, 0.7557, 0.3723], ["Si", 0.2411, 0.4907, 0.3739], ["Si", 0.5059, 0.2568, 0.3761], ["Si", 0.7473, 1.0, 0.3728], ["Si", 0.4973, 0.7484, 0.3754], ["Si", 0.7483, 0.5006, 0.3762], ["Si", 0.125, 0.125, 0.327], ["Si", 0.375, 0.375, 0.327], ["Si", 0.125, 0.625, 0.327], ["Si", 0.375, 0.875, 0.327], ["Si", 0.625, 0.125, 0.327], ["Si", 0.875, 0.375, 0.327], ["Si", 0.625, 0.625, 0.327], ["Si", 0.875, 0.875, 0.327], ["Si", 0.0, 0.0, 0.2803], ["Si", 0.25, 0.25, 0.2803], ["Si", 0.0, 0.5, 0.2803], ["Si", 0.25, 0.75, 0.2803], ["Si", 0.5, 0.0, 0.2803], ["Si", 0.75, 0.25, 0.2803], ["Si", 0.5, 0.5, 0.2803], ["Si", 0.75, 0.75, 0.2803], ["Si", 0.125, 0.375, 0.2336], ["Si", 0.375, 0.125, 0.2336], ["Si", 0.125, 0.875, 0.2336], ["Si", 0.375, 0.625, 0.2336], ["Si", 0.625, 0.375, 0.2336], ["Si", 0.875, 0.125, 0.2336], ["Si", 0.625, 0.875, 0.2336], ["Si", 0.875, 0.625, 0.2336], ["Si", 0.0, 0.25, 0.1868], ["Si", 0.25, 0.0, 0.1868], ["Si", 0.0, 0.75, 0.1868], ["Si", 0.25, 0.5, 0.1868], ["Si", 0.5, 0.25, 0.1868], ["Si", 0.75, 0.0, 0.1868], ["Si", 0.5, 0.75, 0.1868], ["Si", 0.75, 0.5, 0.1868], ["Si", 0.125, 0.125, 0.1401], ["Si", 0.375, 0.375, 0.1401], ["Si", 0.125, 0.625, 0.1401], ["Si", 0.375, 0.875, 0.1401], ["Si", 0.625, 0.125, 0.1401], ["Si", 0.875, 0.375, 0.1401], ["Si", 0.625, 0.625, 0.1401], ["Si", 0.875, 0.875, 0.1401], ["Si", 0.0015, 0.9965, 0.0903], ["Si", 0.2524, 0.2503, 0.093], ["Si", 0.992, 0.5035, 0.0924], ["Si", 0.2568, 0.7471, 0.0924], ["Si", 0.4954, 0.0036, 0.0944], ["Si", 0.7616, 0.2406, 0.0941], ["Si", 0.5039, 0.4948, 0.0926], ["Si", 0.7547, 0.7464, 0.0932], ["Si", 0.1229, 0.3776, 0.0498], ["Si", 0.3754, 0.1249, 0.0439], ["Si", 0.1338, 0.8712, 0.0443], ["Si", 0.384, 0.621, 0.045], ["Si", 0.6387, 0.3656, 0.0504], ["Si", 0.8807, 0.1249, 0.0407], ["Si", 0.6237, 0.8748, 0.0531], ["Si", 0.8691, 0.6246, 0.0407], ["Si", 0.0352, 0.2383, 0.9972], ["Si", 0.2347, 0.0175, 0.9961], ["Si", 0.0331, 0.7225, 0.9986], ["Si", 0.2344, 0.5116, 0.0033], ["Si", 0.5344, 0.2268, 0.0042], ["Si", 0.7297, 0.0019, 0.0033], ["Si", 0.4964, 0.7689, 0.0022], ["Si", 0.7496, 0.4775, 0.9961], ["O", 0.3872, 0.8667, 0.9901], ["Hf", 0.7318, 0.7091, 0.6431], ["Be", 0.4852, 0.2823, 0.6249], ["O", 0.8953, 0.6337, 0.7587], ["Be", 0.9521, 0.3948, 0.9343], ["Be", 0.3504, 0.8935, 0.5351], ["O", 0.1182, 0.6581, 0.7135], ["Be", 0.7995, 0.1475, 0.5602], ["O", 0.1755, 0.7401, 0.6299], ["Be", 0.6079, 0.7731, 0.7392], ["O", 0.3755, 0.8128, 0.5823], ["O", 0.3255, 0.0569, 0.8417], ["Be", 0.3565, 0.6839, 0.5507], ["O", 0.1294, 0.1242, 0.993], ["Be", 0.5775, 0.4015, 0.9227], ["Be", 0.1913, 0.0169, 0.8592], ["O", 0.5305, 0.9806, 0.6167], ["Be", 0.9032, 0.3939, 0.8485], ["O", 0.4644, 0.2043, 0.5766], ["Be", 0.1628, 0.2495, 0.9061], ["O", 0.0983, 0.9164, 0.8494], ["Be", 0.3427, 0.8818, 0.9406], ["O", 0.2446, 0.4183, 0.6891], ["Be", 0.2212, 0.6018, 0.8118], ["O", 0.8221, 0.6526, 0.5811], ["O", 0.7741, 0.8977, 0.6327], ["Hf", 0.211, 0.9184, 0.6159], ["Be", 0.4793, 0.5279, 0.8503], ["O", 0.7405, 0.4321, 0.745], ["Be", 0.9743, 0.4716, 0.6277], ["O", 0.2846, 0.5824, 0.576], ["O", 0.9944, 0.7869, 0.9504], ["Be", 0.2162, 0.6905, 0.6761], ["O", 0.4352, 0.4227, 0.889], ["Be", 0.8684, 0.5954, 0.8699], ["O", 0.0424, 0.5563, 0.5934], ["O", 0.6399, 0.5053, 0.9574], ["Be", 0.6586, 0.2385, 0.8674], ["O", 0.7409, 0.1935, 0.734], ["O", 0.5984, 0.7293, 0.6889], ["O", 0.5744, 0.7388, 0.9544], ["O", 0.6854, 0.0744, 0.5699], ["Be", 0.0902, 0.7657, 0.8483], ["O", 0.1448, 0.1157, 0.6022], ["O", 0.3112, 0.7658, 0.5069], ["O", 0.1188, 0.1436, 0.8687], ["O", 0.9667, 0.475, 0.8886], ["Be", 0.4372, 0.9779, 0.8213], ["O", 0.6702, 0.5317, 0.6314], ["Be", 0.8216, 0.3869, 0.5416], ["Be", 0.1015, 0.2695, 0.835], ["Be", 0.7063, 0.1532, 0.7837], ["O", 0.5208, 0.2942, 0.7397], ["O", 0.778, 0.0505, 0.8117], ["O", 0.3141, 0.2289, 0.9093], ["O", 0.5651, 0.6271, 0.8773], ["O", 0.8613, 0.4025, 0.9723], ["O", 0.2652, 0.3369, 0.5886], ["O", 0.624, 0.1291, 0.4803], ["Be", 0.0503, 0.953, 0.7522], ["O", 0.8606, 0.389, 0.5983], ["Hf", 0.9648, 0.0724, 0.8343], ["Be", 0.1628, 0.6251, 0.597], ["O", 0.0304, 0.3282, 0.6462], ["O", 0.115, 0.6264, 0.4856], ["O", 0.6197, 0.1047, 0.9822], ["Be", 0.9063, 0.8757, 0.6503], ["Be", 0.986, 0.3872, 0.6936], ["Be", 0.6282, 0.2193, 0.7018], ["O", 0.7846, 0.6537, 0.9091], ["O", 0.1711, 0.2456, 0.7869], ["O", 0.5545, 0.459, 0.8059], ["O", 0.8084, 0.2494, 0.5193], ["O", 0.5159, 0.5033, 0.7057], ["Be", 0.7137, 0.4058, 0.6089], ["Be", 0.1114, 0.4951, 0.8801], ["O", 0.2241, 0.4943, 0.7757], ["O", 0.2326, 0.963, 0.5499], ["O", 0.1749, 0.9091, 0.7338], ["Be", 0.8154, 0.5232, 0.7737], ["O", 0.1635, 0.6237, 0.8723], ["O", 0.5545, 0.0069, 0.7906], ["O", 0.9214, 0.4927, 0.5168], ["O", 0.1338, 0.7147, 0.7981], ["Be", 0.8487, 0.7867, 0.741], ["Be", 0.0696, 0.1983, 0.7445], ["O", 0.3701, 0.3762, 0.4872], ["O", 0.5991, 0.7484, 0.5937], ["O", 0.4894, 0.7151, 0.7584], ["O", 0.2868, 0.4335, 0.9614], ["Be", 0.4519, 0.0491, 0.6573], ["O", 0.25, 0.1926, 0.5183], ["Be", 0.3777, 0.3512, 0.9361], ["Be", 0.1596, 0.0846, 0.5398], ["Be", 0.338, 0.3303, 0.8662], ["Be", 0.5856, 0.0696, 0.9291], ["Be", 0.9316, 0.5805, 0.5626], ["O", 0.0217, 0.9392, 0.6322], ["O", 0.9507, 0.2676, 0.8356], ["Be", 0.5, 0.8452, 0.6015], ["O", 0.5414, 0.0887, 0.6999], ["O", 0.6739, 0.3687, 0.8852], ["O", 0.8747, 0.8781, 0.4838], ["Be", 0.2966, 0.6687, 0.8797], ["O", 0.6676, 0.1193, 0.8924], ["O", 0.7209, 0.8331, 0.761], ["O", 0.4353, 0.8418, 0.8306], ["Be", 0.2447, 0.0281, 0.7132], ["O", 0.9426, 0.7196, 0.8498], ["Be", 0.4309, 0.2023, 0.7137], ["Be", 0.9674, 0.6339, 0.7056], ["O", 0.4785, 0.5771, 0.521], ["O", 0.8773, 0.9975, 0.8863], ["Be", 0.3368, 0.2437, 0.5589], ["Be", 0.6807, 0.9836, 0.61], ["O", 0.3467, 0.7692, 0.9093], ["Hf", 0.6497, 0.6074, 0.552], ["O", 0.1305, 0.6119, 0.9848], ["O", 0.6847, 0.428, 0.5529], ["Be", 0.4271, 0.7231, 0.8032], ["O", 0.811, 0.4914, 0.8277], ["Be", 0.5693, 0.4549, 0.6575], ["Be", 0.4935, 0.0468, 0.7469], ["O", 0.3574, 0.1029, 0.7498], ["Be", 0.6747, 0.42, 0.834], ["Hf", 0.8566, 0.8251, 0.9102], ["Be", 0.0112, 0.0674, 0.6099], ["Be", 0.5374, 0.0804, 0.5666], ["Be", 0.1267, 0.7768, 0.7488], ["Be", 0.3337, 0.4596, 0.5934], ["O", 0.1567, 0.148, 0.7024], ["O", 0.7616, 0.9175, 0.9592], ["O", 0.4741, 0.9928, 0.913], ["O", 0.3723, 0.2937, 0.8136], ["Be", 0.5888, 0.4357, 0.7457], ["O", 0.3206, 0.9828, 0.6657], ["O", 0.1773, 0.3703, 0.8665], ["O", 0.4703, 0.9844, 0.5217], ["Be", 0.6863, 0.9295, 0.7999], ["O", 0.0116, 0.0777, 0.7683], ["Hf", 0.2081, 0.2583, 0.6498], ["O", 0.9445, 0.5146, 0.678], ["Be", 0.3533, 0.0833, 0.904], ["O", 0.3615, 0.6204, 0.8328], ["O", 0.7068, 0.694, 0.4982], ["O", 0.9636, 0.3078, 0.7347], ["O", 0.0491, 0.2908, 0.9425], ["O", 0.3353, 0.6267, 0.6918], ["Be", 0.5147, 0.3139, 0.7957], ["O", 0.64, 0.2495, 0.8153], ["O", 0.9018, 0.1484, 0.5978], ["Hf", 0.5296, 0.8054, 0.8879], ["Be", 0.2557, 0.3627, 0.788], ["Be", 0.819, 0.3101, 0.7388], ["O", 0.9713, 0.8392, 0.7632], ["O", 0.44, 0.4401, 0.629], ["Be", 0.6481, 0.6207, 0.9248], ["Be", 0.7404, 0.0192, 0.8659], ["O", 0.6228, 0.3087, 0.6498], ["O", 0.8863, 0.758, 0.6849], ["O", 0.6856, 0.881, 0.8603], ["Be", 0.9729, 0.7157, 0.7945], ["O", 0.5064, 0.2994, 0.956], ["Be", 0.3042, 0.1637, 0.7974], ["Be", 0.4779, 0.6468, 0.7105], ["O", 0.3916, 0.2122, 0.6612], ["Be", 0.9306, 0.2749, 0.6141], ["Be", 0.3769, 0.4857, 0.6781], ["O", 0.2578, 0.999, 0.9382], ["Be", 0.2171, 0.5337, 0.7237], ["O", 0.0337, 0.056, 0.5142]]}, "structure_after_r2scan": {"lattice_angstrom": [[10.88, 0.0, 0.0], [0.0, 10.88, 0.0], [0.0, 0.0, 29.114]], "sites_fractional": [["Si", 0.975, 0.9882, 0.4694], ["Si", 0.2713, 0.2691, 0.4671], ["Si", 0.004, 0.5322, 0.469], ["Si", 0.2213, 0.7242, 0.4633], ["Si", 0.5175, 0.0289, 0.468], ["Si", 0.7325, 0.2302, 0.4675], ["Si", 0.4596, 0.4926, 0.4714], ["Si", 0.7756, 0.7813, 0.4598], ["Si", 0.1145, 0.3755, 0.4268], ["Si", 0.3763, 0.131, 0.4195], ["Si", 0.1215, 0.8816, 0.4231], ["Si", 0.3624, 0.6192, 0.4176], ["Si", 0.6237, 0.3886, 0.4283], ["Si", 0.8696, 0.1235, 0.4198], ["Si", 0.6196, 0.8824, 0.4208], ["Si", 0.8797, 0.6354, 0.4161], ["Si", 0.9987, 0.2499, 0.3754], ["Si", 0.2504, 0.0011, 0.3747], ["Si", 0.0073, 0.7568, 0.3719], ["Si", 0.2406, 0.4912, 0.3734], ["Si", 0.5065, 0.2578, 0.3753], ["Si", 0.7467, 0.0001, 0.3724], ["Si", 0.4974, 0.7489, 0.3749], ["Si", 0.7489, 0.5018, 0.3753], ["Si", 0.125, 0.125, 0.327], ["Si", 0.375, 0.375, 0.327], ["Si", 0.125, 0.625, 0.327], ["Si", 0.375, 0.875, 0.327], ["Si", 0.625, 0.125, 0.327], ["Si", 0.875, 0.375, 0.327], ["Si", 0.625, 0.625, 0.327], ["Si", 0.875, 0.875, 0.327], ["Si", 0.0, 0.0, 0.2803], ["Si", 0.25, 0.25, 0.2803], ["Si", 0.0, 0.5, 0.2803], ["Si", 0.25, 0.75, 0.2803], ["Si", 0.5, 0.0, 0.2803], ["Si", 0.75, 0.25, 0.2803], ["Si", 0.5, 0.5, 0.2803], ["Si", 0.75, 0.75, 0.2803], ["Si", 0.125, 0.375, 0.2336], ["Si", 0.375, 0.125, 0.2336], ["Si", 0.125, 0.875, 0.2336], ["Si", 0.375, 0.625, 0.2336], ["Si", 0.625, 0.375, 0.2336], ["Si", 0.875, 0.125, 0.2336], ["Si", 0.625, 0.875, 0.2336], ["Si", 0.875, 0.625, 0.2336], ["Si", 0.0, 0.25, 0.1868], ["Si", 0.25, 0.0, 0.1868], ["Si", 0.0, 0.75, 0.1868], ["Si", 0.25, 0.5, 0.1868], ["Si", 0.5, 0.25, 0.1868], ["Si", 0.75, 0.0, 0.1868], ["Si", 0.5, 0.75, 0.1868], ["Si", 0.75, 0.5, 0.1868], ["Si", 0.125, 0.125, 0.1401], ["Si", 0.375, 0.375, 0.1401], ["Si", 0.125, 0.625, 0.1401], ["Si", 0.375, 0.875, 0.1401], ["Si", 0.625, 0.125, 0.1401], ["Si", 0.875, 0.375, 0.1401], ["Si", 0.625, 0.625, 0.1401], ["Si", 0.875, 0.875, 0.1401], ["Si", 0.0006, 0.9969, 0.0907], ["Si", 0.2517, 0.2507, 0.093], ["Si", 0.9915, 0.503, 0.0921], ["Si", 0.2585, 0.745, 0.0926], ["Si", 0.4968, 0.0023, 0.0945], ["Si", 0.7603, 0.2416, 0.0938], ["Si", 0.5042, 0.4937, 0.0932], ["Si", 0.755, 0.7463, 0.093], ["Si", 0.1223, 0.378, 0.049], ["Si", 0.3768, 0.1257, 0.0444], ["Si", 0.1311, 0.8678, 0.0457], ["Si", 0.385, 0.6165, 0.0449], ["Si", 0.6368, 0.3664, 0.0496], ["Si", 0.8798, 0.1255, 0.0405], ["Si", 0.6243, 0.8741, 0.0522], ["Si", 0.8676, 0.6237, 0.0396], ["Si", 0.0335, 0.2382, 0.9972], ["Si", 0.2307, 0.0177, 0.0005], ["Si", 0.0329, 0.7209, 0.9982], ["Si", 0.2346, 0.51, 0.0023], ["Si", 0.5342, 0.2271, 0.0031], ["Si", 0.729, 0.0037, 0.0033], ["Si", 0.4986, 0.763, 0.0027], ["Si", 0.7476, 0.4763, 0.9943], ["O", 0.3836, 0.8524, 0.9905], ["Hf", 0.7259, 0.7176, 0.6409], ["Be", 0.4827, 0.2902, 0.6215], ["O", 0.8953, 0.636, 0.7563], ["Be", 0.9491, 0.3908, 0.9328], ["Be", 0.3468, 0.9015, 0.5328], ["O", 0.1166, 0.6628, 0.7116], ["Be", 0.7976, 0.1543, 0.5579], ["O", 0.17, 0.7473, 0.6283], ["Be", 0.6041, 0.7758, 0.7383], ["O", 0.3703, 0.8218, 0.5813], ["O", 0.3146, 0.0532, 0.8269], ["Be", 0.3467, 0.6971, 0.551], ["O", 0.1286, 0.1246, 0.9933], ["Be", 0.5771, 0.3982, 0.9203], ["Be", 0.1904, 0.0233, 0.849], ["O", 0.5271, 0.9886, 0.6137], ["Be", 0.8949, 0.3945, 0.8476], ["O", 0.4621, 0.2124, 0.5733], ["Be", 0.1586, 0.2432, 0.9041], ["O", 0.0942, 0.9226, 0.8448], ["Be", 0.3138, 0.8563, 0.9459], ["O", 0.2415, 0.4256, 0.6869], ["Be", 0.2135, 0.6014, 0.8115], ["O", 0.8187, 0.6601, 0.58], ["O", 0.7689, 0.9061, 0.6311], ["Hf", 0.206, 0.926, 0.6132], ["Be", 0.4721, 0.5279, 0.8494], ["O", 0.738, 0.4366, 0.7433], ["Be", 0.9694, 0.4795, 0.6252], ["O", 0.2799, 0.5909, 0.5747], ["O", 0.994, 0.7867, 0.9499], ["Be", 0.215, 0.6984, 0.6742], ["O", 0.4308, 0.4173, 0.8869], ["Be", 0.8693, 0.6005, 0.8681], ["O", 0.0381, 0.564, 0.5914], ["O", 0.6395, 0.5028, 0.9543], ["Be", 0.6529, 0.2376, 0.8625], ["O", 0.7379, 0.1984, 0.7319], ["O", 0.5927, 0.7368, 0.6874], ["O", 0.574, 0.7371, 0.9537], ["O", 0.6832, 0.0813, 0.5675], ["Be", 0.0841, 0.7791, 0.8436], ["O", 0.1412, 0.123, 0.5997], ["O", 0.3095, 0.7716, 0.5056], ["O", 0.1148, 0.1432, 0.8646], ["O", 0.9626, 0.472, 0.8873], ["Be", 0.4259, 0.9701, 0.8141], ["O", 0.6658, 0.5394, 0.6293], ["Be", 0.8188, 0.3939, 0.5391], ["Be", 0.0969, 0.2682, 0.8321], ["Be", 0.6998, 0.1532, 0.7806], ["O", 0.5182, 0.3012, 0.7365], ["O", 0.7694, 0.0488, 0.8085], ["O", 0.3088, 0.2205, 0.9096], ["O", 0.5586, 0.6291, 0.8763], ["O", 0.8577, 0.3996, 0.9705], ["O", 0.263, 0.3446, 0.5852], ["O", 0.6208, 0.1344, 0.4795], ["Be", 0.046, 0.9572, 0.7484], ["O", 0.8575, 0.3964, 0.5968], ["Hf", 0.9573, 0.0735, 0.8306], ["Be", 0.1577, 0.6326, 0.5957], ["O", 0.0287, 0.3364, 0.6434], ["O", 0.1128, 0.6316, 0.4852], ["O", 0.6214, 0.1071, 0.9816], ["Be", 0.9014, 0.8828, 0.6478], ["Be", 0.9837, 0.3934, 0.6908], ["Be", 0.6259, 0.225, 0.699], ["O", 0.7819, 0.6551, 0.9065], ["O", 0.1643, 0.2486, 0.7832], ["O", 0.5537, 0.46, 0.805], ["O", 0.8064, 0.2557, 0.5173], ["O", 0.5131, 0.5095, 0.7034], ["Be", 0.7106, 0.4133, 0.6065], ["Be", 0.1081, 0.4866, 0.8787], ["O", 0.2143, 0.4965, 0.774], ["O", 0.2273, 0.9684, 0.5472], ["O", 0.1719, 0.9145, 0.7305], ["Be", 0.8134, 0.528, 0.7713], ["O", 0.1618, 0.6112, 0.869], ["O", 0.5427, 0.9904, 0.783], ["O", 0.9183, 0.4991, 0.5155], ["O", 0.1325, 0.7189, 0.7964], ["Be", 0.8464, 0.7909, 0.7387], ["Be", 0.0645, 0.2025, 0.7412], ["O", 0.369, 0.3759, 0.4862], ["O", 0.5942, 0.7564, 0.5915], ["O", 0.4879, 0.7147, 0.7581], ["O", 0.2863, 0.4319, 0.96], ["Be", 0.4489, 0.0578, 0.6535], ["O", 0.2454, 0.1965, 0.516], ["Be", 0.3751, 0.3478, 0.9345], ["Be", 0.1549, 0.0903, 0.5369], ["Be", 0.3343, 0.3252, 0.8634], ["Be", 0.5896, 0.0787, 0.9272], ["Be", 0.9272, 0.5891, 0.5605], ["O", 0.0165, 0.9462, 0.6294], ["O", 0.9444, 0.2698, 0.8329], ["Be", 0.4962, 0.8535, 0.5993], ["O", 0.5406, 0.0966, 0.6956], ["O", 0.6719, 0.3693, 0.8805], ["O", 0.873, 0.8799, 0.4836], ["Be", 0.2912, 0.6605, 0.8783], ["O", 0.6756, 0.1244, 0.8911], ["O", 0.72, 0.8302, 0.76], ["O", 0.4254, 0.8387, 0.8315], ["Be", 0.2421, 0.0358, 0.7094], ["O", 0.9425, 0.7229, 0.8476], ["Be", 0.4292, 0.2105, 0.7097], ["Be", 0.9652, 0.6398, 0.7031], ["O", 0.4785, 0.5744, 0.5188], ["O", 0.8738, 0.99, 0.8815], ["Be", 0.3347, 0.2522, 0.5549], ["Be", 0.6769, 0.9918, 0.6078], ["O", 0.3349, 0.7619, 0.9093], ["Hf", 0.6444, 0.6129, 0.5502], ["O", 0.1327, 0.613, 0.9836], ["O", 0.6824, 0.4341, 0.5512], ["Be", 0.4251, 0.7207, 0.8031], ["O", 0.809, 0.5008, 0.8261], ["Be", 0.5652, 0.4621, 0.655], ["Be", 0.4882, 0.0483, 0.7411], ["O", 0.3549, 0.1124, 0.7428], ["Be", 0.6709, 0.4491, 0.836], ["Hf", 0.8539, 0.8257, 0.9108], ["Be", 0.007, 0.0741, 0.607], ["Be", 0.5353, 0.0885, 0.5633], ["Be", 0.1261, 0.7817, 0.7469], ["Be", 0.3316, 0.4676, 0.5903], ["O", 0.1513, 0.1539, 0.6987], ["O", 0.7609, 0.9218, 0.9582], ["O", 0.4751, 0.0043, 0.9129], ["O", 0.3657, 0.2971, 0.81], ["Be", 0.586, 0.4388, 0.7429], ["O", 0.3179, 0.9905, 0.6621], ["O", 0.1745, 0.3636, 0.865], ["O", 0.4672, 0.9899, 0.5198], ["Be", 0.6773, 0.927, 0.7974], ["O", 0.005, 0.0811, 0.7645], ["Hf", 0.2053, 0.2649, 0.6463], ["O", 0.941, 0.5205, 0.6759], ["Be", 0.3518, 0.0795, 0.9177], ["O", 0.3576, 0.617, 0.8312], ["O", 0.7051, 0.6962, 0.4966], ["O", 0.9598, 0.3126, 0.7313], ["O", 0.0457, 0.2861, 0.9413], ["O", 0.3349, 0.6357, 0.6887], ["Be", 0.5101, 0.3141, 0.7934], ["O", 0.6166, 0.2301, 0.8124], ["O", 0.8983, 0.1564, 0.596], ["Hf", 0.5197, 0.8131, 0.8895], ["Be", 0.2493, 0.3647, 0.7852], ["Be", 0.8162, 0.3147, 0.7363], ["O", 0.9694, 0.8426, 0.7611], ["O", 0.4361, 0.4479, 0.6265], ["Be", 0.6443, 0.6222, 0.9227], ["Be", 0.7357, 0.0176, 0.8633], ["O", 0.62, 0.3167, 0.6468], ["O", 0.8825, 0.7643, 0.6828], ["O", 0.6727, 0.8841, 0.8587], ["Be", 0.9702, 0.7179, 0.7921], ["O", 0.506, 0.295, 0.9534], ["Be", 0.3005, 0.1649, 0.791], ["Be", 0.4749, 0.6531, 0.7086], ["O", 0.3891, 0.2202, 0.6574], ["Be", 0.9277, 0.2828, 0.6119], ["Be", 0.3727, 0.4944, 0.6756], ["O", 0.2563, 0.9898, 0.9435], ["Be", 0.2086, 0.5365, 0.7223], ["O", 0.0276, 0.0606, 0.5133]]}, "definitions": "The barrier for holes is the channel's valence edge less the insulator's, and that for electrons is the insulator's conduction edge less the channel's. By our own rule, the glass's valence edge passes over one filled level for every 20 anions, which in oxides usually puts it 0.2 to 0.7 eV under the highest, and with nitrogen can put it further. Its conduction edge passes over up to as many empty levels that are spread over fewer than ten atoms.", "run_times": ["r²SCAN and HSE06 on the channel's crystal in our DFT code (8 atoms): 26 s on 16 vCPUs (Intel Xeon).", "melt, quench and vibrations of the glass with PET-MAD, 6 runs (141 atoms): 4,063 to 6,472 s each on 4 vCPUs (AMD EPYC).", "r²SCAN relaxation of the glass in our DFT code, 6 runs (141 atoms): 141 to 442 s each on 16 vCPUs (AMD EPYC, Intel Xeon).", "levels of the glass in our DFT code, once with HSE06 and twice with dielectric-dependent PBE0, 6 runs (141 atoms): 190 to 374 s each on 16 vCPUs (AMD EPYC).", "melt and quench of the insulator on the channel with PET-MAD, 10 runs (259 atoms): 1,436 to 1,662 s each on 16 vCPUs (AMD EPYC).", "r²SCAN relaxation of the stack in our DFT code, 10 runs (259 atoms): 116 to 471 s each on 16 vCPUs (AMD EPYC, Intel Xeon)."]}